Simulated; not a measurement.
{"formula": "BaLaGa", "space_group": "P4/nmm", "property": "plasma frequency and Fermi velocity", "method": {"name": "r²SCAN+rVV10", "program": "The DFT code and BoltzTraP2 26.3.1", "known_error": "In our tests on 28 metals, its plasma frequencies missed the measured ones by 13% in the median and were mostly too high, most of all in the magnets Fe and FeSn, at 1.7 and 2.6 times the measured."}, "notes": ["BoltzTraP2 interpolated the bands from 1584 irreducible k-points. The sums over the Fermi surface are at 300 K, without spin–orbit coupling. The plasma frequency is Drude's, unscreened. All electrons are taken to have one mean free path λ, which isn't calculated. Correlations that make electrons heavier are left out.", "These are the figures of the magnetic order that is given, and can change much with that order.", "The remaining notes are on the crystal's structure and ground state.", "r²SCAN+rVV10 can give a metal moments that are too large, or that the real one lacks, and can choose the wrong order."], "caution": "The crystal's structure or ground state is in some doubt; see the notes after the results.", "structure": {"origin_choice": 2, "cell": {"a": 4.043, "c": 13.239}, "sites": [["Ba", "2c", 0.25, 0.25, 0.1485], ["La", "2c", 0.25, 0.25, 0.4114], ["Ga", "2c", 0.25, 0.25, 0.6932]], "relaxed_in": "r²SCAN+rVV10", "starting_structure": "a calculated one from the Alexandria database"}, "values": {"plasma_frequency_eV": 3.24, "rms_fermi_velocity_1e5_m_per_s": 4.27, "resistivity_times_mean_free_path_1e-16_ohm_m2": 20.8, "lowest_plasma_frequency_eV": 0.89, "highest_plasma_frequency_eV": 3.92, "resistivity_times_mean_free_path_along_best_axis_1e-16_ohm_m2": 14.3, "resistivity_times_mean_free_path_along_worst_axis_1e-16_ohm_m2": 223}, "ground_state": {"method": "r²SCAN+rVV10", "program": "dft", "energy_above_hull_meV_per_atom": 63, "magnetic_order": "antiferromagnetic", "kind_of_order_is_decided_in_this_method": false}, "notes_on_the_results": {"notes": ["The plasma frequency is 3.92 eV in the ab plane and 0.89 along c, with a root mean square of 3.24. On their own k-mesh, these sums have 0.80 states per eV and atom at the Fermi level.", "The resistivity times λ is 14.3 × 10⁻¹⁶ Ω m² in the ab plane and 223 along c, with a harmonic mean of 20.8.", "The remaining notes are on the crystal's structure and ground state.", "The crystal's relaxation began in space group Pmmn with 6 atoms in the primitive cell, and ended within 0.03 Å of the higher symmetry of space group P4/nmm.", "The magnetic order is undecided, since the lowest states are too close to rank with confidence."]}, "run_times": {"this_property": ["r²SCAN+rVV10 single point with band energies, 10 runs (12 atoms, 192 k-points, spin-polarised): from 43 s (bands at 115 k-points) to 2.7 min (bands at 792 k-points) on 16 vCPUs, summing to 17 min.", "BoltzTraP2, band interpolation and Boltzmann transport, 5 runs (12 atoms, 24 bands): from 5 s (55 irreducible k-points) to 29 s (1,584 irreducible k-points) on 4 vCPUs (AMD EPYC), summing to 56 s.", "Together these used 4.7 vCPU-hours."]}}